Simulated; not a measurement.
{"material": "amorphous La₅₆Nb₄₄ oxide", "family": "optical oxide films and glasses", "design": {"base": "Nb", "second": "La", "second_percent": 56, "third": null, "third_percent": 0, "fourth": null, "fourth_percent": 0}, "nominal_atomic_percent": {"La": 19.05, "Nb": 14.97, "O": 65.99}, "method": "One cell of this glass, which learned potentials quenched from the melt and DFT then relaxed. One cell's values scatter about the glass's. Springs kept the hot anions from pairing. So fast a quench leaves more disorder than a real glass has, and the composition may really crystallise or unmix. VASP then calculated the cells in r²SCAN+rVV10 at one k-point, without spin. A cell counts as relaxed if no force is over 0.15 eV/Å. A learned potential proposes how the ions follow a strain or a field, and directions in which it slides are pinned. That can leave one cell's modulus a fifth too high. The moduli are Voigt's averages, an upper bound. Neighbours are counted within 1.32 times the cation's usual distance to its three nearest anions, and their means are over the cations. The mean bond length averages each kind of bond's median. The formation energy is from the elements' crystals and molecules, whose runs had their own cutoff and k-meshes, with no correction. The electrons' responses are plain r²SCAN's. The spectrum is of independent electrons on a finer mesh, with the empty bands raised by HSE06's shift. Tauc's line is fitted where α is 30,000 to 200,000 per cm, and no gap is given where it ends well below the cells' lowest transitions. The index is at 633 nm, from ε∞ in a finite field, with that spectrum's dispersion.", "check_against_measurements": {"summary": "Against measurements on dense films and bulk glasses of oxides and oxynitrides, this method's mean error, and its root-mean-square error in a change, were: density 1% low and 5% (45 cases); Young's modulus 18% low and 21% (29 cases); index 1% high and 3% (34 cases); dielectric constant κ 3% low and 37% (76 cases); Tauc gap 13% low and 23% (31 cases, and 1 with no value). Over amorphous materials of all sorts, they were 1% high and 2% for 50 bond lengths, and 1% high and 13% for 53 coordination numbers. No formation energy or thermal conductivity was compared.", "properties": {"density": {"bar": "met", "least_change_taken_as_resolved": "12%"}, "Young's modulus": {"bar": "missed, with an error in a change of 21% (23% among films), against a bar of 11% and 64% for predicting no change", "least_change_taken_as_resolved": "26%"}, "refractive index": {"bar": "missed, with an error in a change of 4.1% among films, against a bar of 3.5% and 19% for predicting no change", "least_change_taken_as_resolved": "7%"}, "dielectric constant κ": {"bar": "missed, with an error in a change of 37% (45% among films), against a bar of 15% and 90% for predicting no change", "least_change_taken_as_resolved": "57%"}, "Tauc gap": {"bar": "missed, with an error in a change of 23%, against a bar of 9% and 39% for predicting no change", "least_change_taken_as_resolved": "26%"}, "mean bond length": {"bar": "missed, with an error in a change of 2.7% among films, against a bar of 2% and 22% for predicting no change", "least_change_taken_as_resolved": "4%"}, "mean coordination number": {"bar": "missed, with an error in a change of 13% (15% among films), against a bar of 10% and 69% for predicting no change", "least_change_taken_as_resolved": "17%"}}}, "known_limit": "In the comparison with measurements, five of nine films with much La or Zr had a calculated κ of 1.6 to 1.8 times the measured one, though two of LaLuO₃ had a third too little. So a rise in κ that comes from adding either may not be real.", "atoms_in_the_cell": {"La": 19, "Nb": 15, "O": 66}, "density_g_per_cm3": 5.705, "youngs_modulus_gpa": 93.69, "mean_coordination": 6.735, "mean_bond_length_angstrom": 2.304, "formation_energy_ev_per_atom": -3.423, "static_dielectric_constant": 22.328, "refractive_index": 2.119, "tauc_gap_ev": 4.63, "bulk_modulus_gpa": 93.142, "shear_modulus_gpa": 35.16, "electronic_dielectric_constant": 4.319, "hse06_gap_between_levels_at_gamma_ev": 4.613, "failures": [], "structure_from_the_learned_potential": {"cubic_cell_side_angstrom": 11.45, "positions_angstrom": {"La": [[8.365, 2.501, 9.729], [5.063, 7.791, 7.891], [5.767, 9.173, 4.257], [10.858, 5.197, 4.709], [3.321, 2.144, 10.483], [3.141, 4.387, 6.864], [0.653, 6.793, 8.625], [0.001, 0.637, 0.344], [7.339, 0.151, 6.759], [3.253, 11.094, 6.278], [6.431, 3.453, 1.448], [7.308, 3.899, 6.207], [9.193, 1.002, 3.734], [5.169, 7.993, 0.429], [11.134, 10.387, 7.157], [1.623, 2.491, 3.145], [1.22, 6.425, 1.361], [8.645, 6.323, 10.425], [3.778, 11.401, 1.788]], "Nb": [[1.86, 9.356, 10.655], [7.745, 6.57, 2.818], [5.674, 4.687, 9.26], [9.68, 9.12, 3.944], [0.412, 3.763, 9.922], [3.936, 5.536, 3.382], [2.34, 7.656, 5.734], [9.998, 8.86, 0.979], [1.391, 9.637, 3.094], [8.844, 7.372, 6.621], [5.241, 1.776, 4.411], [4.967, 10.856, 9.496], [9.768, 3.559, 1.478], [8.1, 10.35, 9.894], [11.055, 2.246, 6.531]], "O": [[4.867, 0.369, 11.122], [8.681, 8.825, 11.001], [2.98, 10.118, 3.924], [9.972, 8.764, 5.949], [7.204, 1.871, 4.84], [8.359, 2.332, 2.0], [5.531, 6.375, 10.019], [4.125, 8.616, 5.846], [8.452, 8.359, 2.362], [9.165, 0.211, 10.692], [5.4, 11.442, 5.183], [3.697, 6.059, 5.168], [0.962, 9.373, 9.037], [2.911, 6.864, 7.567], [4.985, 3.041, 5.821], [8.441, 4.275, 0.253], [0.752, 6.542, 6.169], [8.804, 10.183, 8.213], [9.86, 3.071, 5.178], [5.04, 4.059, 3.282], [8.367, 4.818, 2.967], [9.554, 7.432, 8.333], [1.773, 7.41, 10.733], [1.894, 7.643, 3.891], [9.816, 0.694, 6.203], [0.919, 3.438, 5.657], [5.512, 5.307, 7.431], [6.84, 0.294, 9.31], [11.149, 8.308, 2.635], [5.301, 9.505, 2.096], [7.549, 2.225, 7.614], [2.178, 11.148, 11.206], [9.766, 10.452, 2.168], [0.969, 0.868, 6.679], [9.118, 7.185, 4.354], [3.715, 0.523, 8.641], [5.355, 10.212, 7.647], [1.643, 9.29, 6.366], [6.364, 9.354, 10.092], [5.968, 3.255, 10.608], [10.586, 5.224, 9.8], [11.256, 10.184, 4.346], [3.337, 1.379, 4.336], [6.146, 6.776, 3.713], [10.499, 2.767, 8.214], [3.988, 3.83, 8.955], [3.868, 6.51, 1.793], [3.795, 9.27, 10.022], [2.143, 8.997, 1.417], [7.039, 6.481, 1.077], [1.278, 11.387, 2.375], [9.077, 5.541, 6.331], [10.874, 2.037, 2.311], [2.245, 4.812, 3.156], [5.556, 1.51, 2.558], [1.343, 4.507, 8.458], [11.381, 9.669, 0.009], [7.091, 7.904, 6.525], [1.449, 4.426, 11.281], [10.333, 7.036, 0.554], [1.047, 1.94, 9.996], [11.013, 4.734, 2.311], [7.589, 4.632, 8.93], [8.196, 10.206, 4.466], [2.863, 2.092, 1.323], [10.444, 2.83, 11.273]]}}, "structure_relaxed_by_dft": {"cubic_cell_side_angstrom": 11.399, "positions_angstrom": {"La": [[8.3, 2.473, 9.695], [5.042, 7.781, 7.865], [5.759, 9.139, 4.232], [10.844, 5.18, 4.677], [3.283, 2.164, 10.448], [3.089, 4.368, 6.825], [0.643, 6.767, 8.598], [11.394, 0.634, 0.344], [7.283, 0.152, 6.721], [3.259, 11.066, 6.246], [6.387, 3.442, 1.433], [7.251, 3.909, 6.199], [9.157, 0.994, 3.73], [5.13, 7.965, 0.424], [11.091, 10.35, 7.138], [1.599, 2.51, 3.134], [1.259, 6.365, 1.353], [8.588, 6.29, 10.377], [3.767, 11.359, 1.805]], "Nb": [[1.843, 9.31, 10.631], [7.697, 6.529, 2.807], [5.636, 4.684, 9.204], [9.641, 9.073, 3.944], [0.393, 3.734, 9.883], [3.977, 5.51, 3.381], [2.335, 7.63, 5.709], [9.921, 8.814, 0.979], [1.368, 9.599, 3.083], [8.825, 7.319, 6.598], [5.211, 1.814, 4.374], [4.934, 10.828, 9.455], [9.711, 3.542, 1.491], [8.064, 10.296, 9.821], [11.015, 2.248, 6.507]], "O": [[4.852, 0.379, 11.08], [8.621, 8.777, 10.949], [2.983, 10.038, 3.883], [9.983, 8.692, 5.915], [7.157, 1.908, 4.796], [8.307, 2.309, 1.981], [5.53, 6.37, 9.973], [4.113, 8.585, 5.816], [8.38, 8.326, 2.37], [9.144, 0.193, 10.63], [5.387, 0.0, 5.113], [3.674, 6.042, 5.149], [0.92, 9.335, 9.015], [2.89, 6.858, 7.535], [4.912, 2.998, 5.848], [8.399, 4.255, 0.246], [0.751, 6.51, 6.141], [8.759, 10.115, 8.136], [9.879, 3.039, 5.085], [5.051, 3.988, 3.352], [8.374, 4.787, 2.925], [9.525, 7.39, 8.316], [1.786, 7.353, 10.672], [1.887, 7.598, 3.857], [9.778, 0.71, 6.187], [0.954, 3.442, 5.642], [5.479, 5.304, 7.384], [6.814, 0.301, 9.267], [11.098, 8.268, 2.653], [5.284, 9.459, 2.085], [7.524, 2.216, 7.571], [2.175, 11.107, 11.141], [9.707, 10.4, 2.175], [0.981, 0.882, 6.655], [9.045, 7.138, 4.351], [3.698, 0.552, 8.595], [5.325, 10.203, 7.589], [1.632, 9.273, 6.321], [6.325, 9.297, 10.0], [5.922, 3.255, 10.565], [10.559, 5.231, 9.812], [11.211, 10.174, 4.336], [3.315, 1.359, 4.288], [6.062, 6.686, 3.684], [10.436, 2.782, 8.188], [3.949, 3.839, 8.917], [3.885, 6.416, 1.742], [3.773, 9.234, 9.964], [2.133, 8.957, 1.379], [7.0, 6.438, 1.068], [1.272, 11.348, 2.37], [9.06, 5.484, 6.314], [10.812, 2.017, 2.291], [2.271, 4.796, 3.16], [5.534, 1.504, 2.521], [1.313, 4.474, 8.407], [11.319, 9.61, 0.019], [7.065, 7.846, 6.519], [1.496, 4.368, 11.216], [10.248, 6.987, 0.616], [1.02, 1.903, 9.931], [11.02, 4.685, 2.301], [7.55, 4.609, 8.868], [8.162, 10.164, 4.49], [2.853, 2.113, 1.332], [10.384, 2.821, 11.219]]}}, "run_times": ["melt and quench on the learned potential PET-MAD-S 1.6 (with VASP's single points, to correct its pressure), 6 runs (100 atoms): 8,015 to 11,050 s each on 4 vCPUs (AMD EPYC, Intel Xeon).", "r²SCAN+rVV10 relaxation in VASP, 6 runs (100 atoms): 587 to 2,331 s each on 16 vCPUs (AMD EPYC, Intel Xeon).", "r²SCAN response to a field in VASP, 4 runs (100 atoms): 2,118 to 5,561 s each on 16 vCPUs (AMD EPYC, Intel Xeon).", "r²SCAN+rVV10 force constants in VASP, 4 runs (100 atoms): 965 to 1,272 s each on 16 vCPUs (AMD EPYC, Intel Xeon).", "r²SCAN+rVV10 elastic constants in VASP, 5 runs (100 atoms): 1,329 to 2,719 s each on 16 vCPUs (AMD EPYC, Intel Xeon).", "HSE06 levels in VASP, 4 runs (100 atoms): 413 to 543 s each on 16 vCPUs (AMD EPYC, Intel Xeon).", "r²SCAN optical spectrum in VASP, 4 runs (100 atoms): 1,124 to 1,812 s each on 16 vCPUs (AMD EPYC, Intel Xeon).", "r²SCAN response to a field in VASP (again, by damped steps, as the Born charges had missed their sum rule), 2 runs (100 atoms): 4,326 to 6,353 s each on 16 vCPUs (AMD EPYC, Intel Xeon).", "r²SCAN+rVV10 elastic constants in VASP, with no result: 1,533 s on 16 vCPUs (Intel Xeon)."]}